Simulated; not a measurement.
{"formula": "MgV2O6", "space_group": "C2/m", "property": "relaxed structure and ground state", "method": {"name": "vdW-DF-cx", "program": "VASP 6.6.1", "in_general": "The crystal is relaxed with density functional theory in VASP, a plane-wave PAW code, using vdW-DF-cx, a nonlocal van der Waals functional, with spin. DFT starts from a learned potential's guess (PET-MAD or PET-OMat) where that lies near the starting structure, and from the starting structure too where the guess goes far. A few collinear magnetic orders are tried wherever a moment survives, and the relaxation keeps the starting symmetry unless such an order lowers it. All this is at 0 K, for perfectly ordered crystals, without zero-point energy, spin–orbit coupling or a Hubbard U. VASP gives the energies, forces and stresses, and our own optimiser moves the atoms and the cell, with the stress corrected for the finite cutoff."}, "structure": {"cell": {"a": 9.283, "b": 3.476, "c": 6.696, "beta": 113.34}, "sites": [["Mg", "2a", 0, 0, 0], ["V", "4i", 0.1875, 0, 0.6495], ["O", "4i", 0.0308, 0, 0.7148], ["O", "4i", 0.3103, 0, 0.4389], ["O", "4i", 0.3446, 0, 0.8866]], "relaxed_in": "vdW-DF-cx", "starting_structure": "a measured one from the Crystallography Open Database", "before_relaxation": {"space_group": "C2/m", "cell": {"a": 9.279, "b": 3.502, "c": 6.731, "beta": 111.77}, "sites": [["Mg", "2a", 0, 0, 0], ["V", "4i", 0.1949, 0, 0.6564], ["O", "4i", 0.0393, 0, 0.7236], ["O", "4i", 0.307, 0, 0.4348], ["O", "4i", 0.3483, 0, 0.8867]]}}, "values": {"volume_Å3_per_atom": 11.02, "density_g_per_cm3": 3.72, "formation_energy_eV_per_atom": -2.547, "band_gap_eV": 2.55, "least_direct_gap_eV": 2.57, "magnetic_order": "none"}, "measured": ["Measured at an unlisted temperature: a = 9.279 Å, b = 3.502 Å, c = 6.731 Å and β = 111.77° (Ng and Calvo, Canadian Journal of Chemistry 50, 3619, 1972; COD 1522587). The relaxed volume is 2.3% smaller. In the measured cell, the relaxed fractional coordinates put every atom within 0.08 Å of its measured place."], "notes_on_the_results": {"notes": ["Relaxed MgV₂O₆: space group C2/m, 9 atoms in the primitive cell, 11.02 Å³ per atom, 3.72 g/cm³", "Neighbours: Mg has 6 O (2 at 2.04 and 4 at 2.19 Å) [MgO₆ octahedron, angles 75 to 105°]. V has 5 O (2 at 1.68, 2 at 1.84 and 1 at 2.14 Å) [distorted VO₅ square pyramid; 1 more O at 2.48 Å]. O1 has 1 V at 1.68 Å and 1 Mg at 2.04 Å. O2 has 3 V (2 at 1.84 and 1 at 2.14 Å, the nearest two 142° apart). O3 has 1 V at 1.68 Å and 2 Mg at 2.19 Å. The shortest V–V distance is 3.20 Å, Mg–V 3.40 Å and Mg–Mg 3.48 Å.", "DFT ends in this structure both from the starting structure and from a learned potential's guess.", "Formation energy: −2.547 eV per atom, from hcp Mg (space group P6_3/mmc), bcc V (space group Im-3m) and O₂ molecules.", "Magnetism: no moments survive from a start with parallel spins.", "Band gap (vdW-DF-cx): 2.55 eV, indirect, from a point near k = (0.5, 0.37, 0.34) to a point near k = (0.58, 0.37, −0.58). At their nearest, the two edges' k-points lie 0.12 Å⁻¹ apart. The least direct gap is 2.57 eV, at a point near k = (0.53, 0.37, −0.61). Here k is in the reciprocal axes of the conventional cell."]}, "run_times": {"this_calculation": ["VASP, vdW-DF-cx single point, 3 runs (9 atoms): from 53 s (60 k-points, spin-polarised, light settings) to 1.8 min (240 k-points) on 16 vCPUs, summing to 3.7 min.", "The learned potential PET-OMat, finite-difference Hessian to precondition DFT's relaxation, 3 runs (9 atoms): 7 to 10 s each on 4 vCPUs (AMD EPYC), summing to 26 s.", "VASP, vdW-DF-cx relaxation, 3 runs (9 atoms): from 2.0 min (30 k-points, 5 steps) to 13 min (50 k-points, 26 steps) on 16 vCPUs, summing to 17 min.", "VASP, vdW-DF-cx single point with band energies (9 atoms, 108 k-points, bands at 307 k-points): 2.8 min on 16 vCPUs (AMD EPYC).", "Together these used 6.2 vCPU-hours."]}}